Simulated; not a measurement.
{"film": "amorphous In–Ga–Zn oxide (In:Ga:Zn = 4:2:3)", "defect": "one H in an oxygen vacancy", "method": "Plane-wave PAW DFT in VASP 6.6.1, with the potentials In_d, Ga_d_GW, Zn, O and H, at 450 eV, in a periodic amorphous cell of about 72 metal atoms, made self-consistent at the one k-point (¼, ¼, ¼). Each run begins with a rough one in PBEsol, which in a charged cell gives a BRMIX warning, as it starts from neutral atoms. Every run is a single point at a structure that r²SCAN relaxed in our DFT code, in a cell that a learned potential had quenched. A defect's structure is a minimum from a search about one site. It needn't be the lowest there, nor its charge the stable one. The cell has one defect for about 100 O, and a uniform background cancels any charge. Its O are matched to the perfect film's by the least movement, which also names any vacant site, and a distance from the defect is from the nearest of that site and its H. r²SCAN and LAK are meta-GGAs, and HSE06 is a screened hybrid. A quadrupole coupling, as NMR sees it, is C_Q = eQV_zz/h, where V_zz is the largest principal value in size of the electric field gradient at the nucleus, with the atoms at rest and no spin. η is that tensor's asymmetry, from 0 to 1, and near 1 the sign of C_Q means little. Q is 2.85783 for ²H, −25.58 for ¹⁷O, 772 for ¹¹⁵In, 107 for ⁷¹Ga and 122 for ⁶⁷Zn, in mb (Pyykkö, Mol. Phys. 116, 1328, 2018), the last good to 8%. The cores are frozen, so their polarisation is left out. The atoms described are any H, any hydroxyl's O, the nearest metal to any H on metal and, where electrons are trapped, the nearby metal or pair of metals whose spheres gain most s electrons in r²SCAN. Beside an H, those must also match the metals that hold the electrons in our DFT code. If that leaves no O or no metal, the most changed one is added, which is that within 4 Å whose 1s level the defect moves most, up or down. In, Ga and Zn count as bonded to O within 2.65, 2.35 and 2.5 Å, and to H within 2.45, 2.2 and 2.25, and H to O within 1.3.", "film's_making": "The film is modelled by 6 cubic, periodic and stoichiometric cells of 168 atoms, with no surface and no hydrogen of their own. A learned potential cooled each from a melt, at 10 K/ps from 1,900 to 700 K, at no pressure. 2 more of this film's cells were dropped for beginning to crystallise. r²SCAN relaxed the cells to zero pressure, though a cube keeps a shear stress of about 1 GPa, and aged them: it put a vacancy (neutral, and +2) or a proton at each O, or a hydride beside each metal atom, relaxed, undid that and relaxed again, and kept any form that was over 0.04 eV lower with no O–O or metal–metal bond. A wider search can still find lower ones. A sputtered or ALD film isn't made so, and its structure may differ.", "known_errors": "Against PySCF's r²SCAN with all electrons in 11 small molecules, the gradients at In, Ga and Zn were on average 10 to 12% too small with the usual potentials, and 2 to 4% with semicore ones, which free the next s and p shells. With either they were about 4% too small at O, and 3% too large at H. In four cells of amorphous InGaZnO₄, semicore potentials raised In's by 10%, Ga's by 9% and Zn's by 4%. No value here is corrected for that. In five defects' cells with the usual potentials, a cutoff of 600 eV or four k-points moved an element's in r²SCAN by under 1% on average. No larger cell was tried, and no second code has repeated a film.", "lab_check": "Against seven measured couplings of Zn, Ga and O in crystalline oxides and hydroxides, r²SCAN's median miss was 20%, which misses our bar of 15%, LAK's 20% and HSE06's 18%. r²SCAN's were 20 to 26% too small at three Ga, 43% at the one Zn, and up to 17% too large at three O. With semicore potentials, which we tried afterwards, its median miss was 18%. We found none at In or H, or in a film.", "series": "Quadrupole couplings: single H atoms in oxygen vacancies in amorphous In–Ga–Zn oxide (In:Ga:Zn = 4:2:3)", "cell": {"name": "cell 5, site 72", "atoms_with_no_defect": "In32 Ga16 Zn24 O96", "side_Å": 12.91, "film's_density_g/cm³": 6.04}, "charge": "−1", "hydrogen_is": "H on metal", "metals_about_the_vacant_site_in_the_perfect_film": "In3", "atoms_within_4_Å_of_the_defect_or_described_below,_by_their_numbers_in_this_cell,_xyz_in_Å": "the vacant site: 1.29 -0.68 -0.60; H 167: 0.00 0.00 0.00; In 1: 1.10 -1.74 0.36; In 11: 0.57 1.49 -0.89; In 12: 3.33 -0.89 -1.01; O 100: 0.78 -0.41 2.27; O 83: 2.72 1.24 -1.30; O 138: -0.87 0.54 -2.31; O 111: -0.44 -2.70 -0.78; Zn 62: -1.06 -1.35 -2.11; O 115: 1.35 2.32 1.03; O 137: -1.04 2.81 -0.23; O 120: 3.97 0.11 0.92; O 116: 3.10 -0.64 -3.24; Zn 67: 0.75 -3.55 -2.14; O 124: 2.47 -2.68 1.77; In 18: 2.48 0.89 2.11; Ga 41: -0.29 3.01 1.48; O 86: -3.35 -0.12 -0.44; O 130: 0.22 -2.15 -3.47; Zn 66: -3.14 -0.76 1.31; O 143: -1.45 2.03 2.51; In 24: -0.67 0.40 3.55; Ga 36: 1.67 -1.32 -4.20; In 14: -2.87 1.23 -2.01; O 122: 4.48 -2.61 -0.51; In 4: 2.57 1.49 -3.38; O 127: 0.81 2.60 -2.77", "about_this_form": ["In r²SCAN this form's highest filled level lies over the conduction edge or within 0.3 eV of it, so in a larger cell the band may take its electrons.", "Its H is bonded as at charge +1, and metals nearby trap the two further electrons. Except in Ga-rich films with no In, such forms nearly always lie over their site's form at +1 in HSE06, even with the Fermi level at the conduction edge."], "nuclei": [{"nucleus": "²H of atom 167", "is": "an H on metal", "neighbours_(and_how_many_O_each_metal_has)": "In at 1.83 Å (5 O), In at 2.09 Å (3 O); nearest O at 2.43 and 2.53 Å", "C_Q_MHz": {"r²SCAN": 0.051, "LAK": 0.053, "HSE06": 0.052}, "η": {"r²SCAN": 0.2, "LAK": 0.19, "HSE06": 0.22}}, {"nucleus": "¹⁷O of atom 124", "is": "the most changed O within 4 Å", "neighbours_(and_how_many_O_each_metal_has)": "In at 2.07 Å (6 O), In at 2.08 Å (5 O), In at 2.19 Å (3 O)", "from_the_defect_Å": 3.32, "in_the_perfect_film": "In at 2.08 Å (5 O), In at 2.09 Å (6 O), In at 2.09 Å (5 O)", "moved_from_there_Å": 0.1, "in_the_perfect_film_in_r²SCAN": {"C_Q_MHz": 4.95, "η": 0.72}, "C_Q_MHz": {"r²SCAN": 4.41, "LAK": -4.13, "HSE06": 4.66}, "η": {"r²SCAN": 0.98, "LAK": 0.97, "HSE06": 0.98}}, {"nucleus": "¹¹⁵In of atom 11", "is": "the nearest metal to an H on metal", "neighbours": "O at 2.19, 2.19, 2.20, 2.23 and 2.24 Å; H at 1.83 Å; nearest metal Ga at 2.95 Å", "from_the_defect_Å": 1.83, "in_the_perfect_film": "O at 2.14, 2.14, 2.17, 2.19, 2.27 and 2.34 Å; nearest metal Ga at 2.99 Å", "moved_from_there_Å": 0.21, "in_the_perfect_film_in_r²SCAN": {"C_Q_MHz": -168, "η": 0.7}, "C_Q_MHz": {"r²SCAN": -182, "LAK": -181, "HSE06": -186}, "η": {"r²SCAN": 0.73, "LAK": 0.71, "HSE06": 0.74}}, {"nucleus": "¹¹⁵In of atom 1", "is": "a metal with a share of the trapped electrons", "neighbours": "O at 2.15, 2.19 and 2.35 Å; H at 2.09 Å; nearest metal In at 2.75 Å", "from_the_defect_Å": 1.44, "in_the_perfect_film": "O at 2.07, 2.08, 2.09, 2.22 and 2.30 Å; nearest metal In at 2.92 Å", "moved_from_there_Å": 0.71, "s_electrons_gained_in_r²SCAN": 0.15, "in_the_perfect_film_in_r²SCAN": {"C_Q_MHz": 306, "η": 0.63}, "C_Q_MHz": {"r²SCAN": 181, "LAK": 190, "HSE06": 196}, "η": {"r²SCAN": 0.73, "LAK": 0.57, "HSE06": 0.63}}, {"nucleus": "¹¹⁵In of atom 12", "is": "a metal with a share of the trapped electrons", "neighbours": "O at 2.13, 2.23, 2.26, 2.26 and 2.31 Å; nearest metal In at 2.75 Å", "from_the_defect_Å": 2.09, "in_the_perfect_film": "O at 2.10, 2.10, 2.17, 2.21, 2.21 and 2.32 Å; nearest metal In at 2.93 Å", "moved_from_there_Å": 0.16, "s_electrons_gained_in_r²SCAN": 0.1, "in_the_perfect_film_in_r²SCAN": {"C_Q_MHz": -143, "η": 0.27}, "C_Q_MHz": {"r²SCAN": 179, "LAK": 189, "HSE06": 193}, "η": {"r²SCAN": 0.28, "LAK": 0.43, "HSE06": 0.35}}], "other_atoms_within_4_Å": {"columns": "the atom (and its neighbours), its distance from the defect in Å, C_Q in MHz in the perfect film in r²SCAN, the same here in r²SCAN, LAK and HSE06, and η here in r²SCAN", "rows": ["O 100 (In4) 2.43 2.54 3.49 3.34 3.54 0.73", "O 83 (In4) 2.49 -2.54 2.42 2.30 2.55 0.85", "O 138 (In2Zn2) 2.53 1.93 2.51 2.44 2.57 0.32", "O 111 (InZn3) 2.67 -2.02 -1.06 -1.07 -1.11 0.58", "Zn 62 (4 O) 2.72 -18.5 -18.0 -18.3 -18.8 0.55", "O 115 (In2Ga) 2.88 3.78 3.29 3.13 3.44 0.69", "O 137 (InGa2) 3.01 5.41 5.45 5.08 5.67 0.39", "O 120 (In3) 3.18 -3.19 -3.68 -3.44 -3.97 0.90", "O 116 (In2GaZn) 3.21 2.49 2.53 2.44 2.63 0.78", "Zn 67 (4 O) 3.30 28.9 25.9 26.3 26.5 0.69", "In 18 (5 O) 3.35 -105 127 127 134 0.74", "Ga 41 (4 O) 3.36 13.0 15.7 15.7 16.2 0.20", "O 86 (In2Zn) 3.38 4.89 4.83 4.42 5.09 0.61", "O 130 (GaZn3) 3.40 -3.89 -3.79 -3.61 -3.95 0.57", "Zn 66 (4 O) 3.49 -29.3 -29.7 -29.8 -31.3 0.27", "O 143 (InGa2) 3.54 4.92 5.40 5.01 5.61 0.18", "In 24 (5 O) 3.64 -204 -162 -162 -174 0.72", "Ga 36 (4 O) 3.68 -15.8 15.8 15.9 16.4 0.94", "In 14 (5 O) 3.72 162 151 150 159 0.39", "O 122 (In2Ga) 3.73 4.75 4.93 4.51 5.15 0.53", "In 4 (5 O) 3.75 -224 -215 -212 -227 0.31", "O 127 (In2GaZn) 3.88 -3.09 -3.17 -3.02 -3.29 0.54"]}, "run_times": ["r²SCAN ground state, with core levels and field gradients, in VASP, 2 runs (168 atoms): 592 to 657 s each on 16 vCPUs (AMD EPYC, Intel Xeon).", "LAK ground state, with core levels and field gradients, in VASP (168 atoms): 833 s on 16 vCPUs (AMD EPYC).", "HSE06 ground state, with core levels and field gradients, in VASP (168 atoms): 2,686 s on 16 vCPUs (Intel Xeon)."]}